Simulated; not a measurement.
{"formula": "Th5Sn4", "space_group": "P6_3/mcm", "property": "electric field gradients and quadrupole couplings", "method": {"name": "r²SCAN", "program": "dft", "known_error": "In our tests on 74 crystals, 83 quadrupole couplings of various elements lay typically 10% from the measured ones, and within 25% four times in five, though small ones can be far off."}, "notes": ["The gradients are for atoms at rest. Vzz is the tensor's principal value of largest size. A coupling is the size of eQVzz/h, for the isotope's tabulated quadrupole moment Q (Stone, IAEA, INDC(NDS)-0833, 2021). A site's number counts its element's sites in the structure's order.", "Spin–orbit coupling is left out, which can move the gradients at and beside Th and Sn. In our tests it moved some heavy elements' by next to nothing, and Bi's in Bi₂Se₃ by over half.", "We haven't compared a gradient at Th1 and Th2 with measurement, so the known error doesn't cover it."], "caution": "Some of these results are doubtful; see the notes after them.", "structure": {"cell": {"a": 9.719, "c": 6.585}, "sites": [["Th", "4d", "1/3", "2/3", 0], ["Th", "6g", 0.2778, 0, 0.25], ["Sn", "2b", 0, 0, 0], ["Sn", "6g", 0.6178, 0, 0.25]], "relaxed_in": "r²SCAN", "starting_structure": "a measured one from the Crystallography Open Database"}, "values": {"sites": {"Th1": {"Vzz_1e21_V_per_m2": 39.4, "asymmetry": 0.0, "Vzz_axis": "along c (towards a neighbouring Th)", "isotope": "229Th", "quadrupole_coupling_size_MHz": 2963, "highest_NQR_line_MHz": 889}, "Th2": {"Vzz_1e21_V_per_m2": 1.52, "asymmetry": 0.42, "Vzz_axis": "along c", "isotope": "229Th", "quadrupole_coupling_size_MHz": 114, "highest_NQR_line_MHz": 33.1}, "Sn1": {"Vzz_1e21_V_per_m2": 18.4, "asymmetry": 0.0}, "Sn2": {"Vzz_1e21_V_per_m2": -4.1, "asymmetry": 0.12}}}, "ground_state": {"method": "r²SCAN", "program": "dft", "energy_above_hull_meV_per_atom": 0, "magnetic_order": "none"}, "notes_on_the_results": {"notes": ["At Th2, a coarser mesh of k-points changes the gradient by 7%.", "At Sn1 and Sn2, a coarser mesh of k-points may change the gradient by up to a quarter, or by 0.04 × 10²¹ V/m² where it is small.", "The remaining notes are on the crystal's structure and ground state.", "Learned potentials relaxed some other structures of this formula and put them higher, and DFT didn't calculate them, so one may still be lower."]}, "run_times": {"this_property": ["r²SCAN single point with electric field gradients, 2 runs (18 atoms): 14 s (200 k-points) and 21 s (490 k-points) on 16 vCPUs (AMD EPYC)."]}}